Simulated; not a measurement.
{"formula": "CaCu5In7", "space_group": "Imm2", "property": "Bader charges", "method": {"name": "r²SCAN, with Bader's analysis of the density", "program": "our DFT code", "known_error": "In our tests on over 100 crystals, our DFT code's and VASP's mean charges of an element differed by 0.01 e in the median, and by about 0.3 e at most, in perchlorates, where our DFT code's match a calculation with all the electrons."}, "notes": ["Sites are numbered by element in the order of the structure's list, and are given only where an element's atoms differ by 0.05 e or more.", "A Bader charge is not an oxidation state: in a salt it's usually smaller, and in an alloy it also counts how the atoms share the space.", "Our own script averages the atoms' charges, and gives any maximum of the density on a bond between two like atoms of a non-metal or metalloid to those atoms.", "Electrons between the atoms, as in an electride, count as an atom's unless the density has a maximum there."], "structure": {"cell": {"a": 5.55, "b": 9.382, "c": 9.383}, "sites": [["Ca", "2a", 0, 0, 0], ["Cu", "2b", 0, 0.5, 0.2663], ["Cu", "8e", 0.2431, 0.2436, 0.7521], ["In", "2a", 0, 0, 0.3465], ["In", "2a", 0, 0, 0.6656], ["In", "2b", 0, 0.5, 0.7333], ["In", "4d", 0, 0.3031, 0.4889], ["In", "4d", 0, 0.3383, 0.0159]], "relaxed_in": "r²SCAN", "starting_structure": "a calculated one from the Alexandria database"}, "values": {"mean_charges_e": {"Ca": 1.33, "Cu": -0.25, "In": -0.01}, "charges_of_unlike_sites_e": {"In1": -0.08, "In2": 0.05, "In3": -0.08, "In4": -0.03, "In5": 0.04}, "mean_basin_volumes_Å3": {"Ca": 14.4, "Cu": 15.4, "In": 21.8}}, "ground_state": {"method": "r²SCAN", "program": "our DFT code", "energy_above_hull_meV_per_atom": 60, "magnetic_order": "none"}, "run_times": {"this_property": ["Our DFT code, r²SCAN single point with Bader charges (13 atoms, 360 k-points): 21 s on 16 vCPUs (AMD EPYC)."]}}